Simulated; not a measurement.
{"formula": "SrBiIn2O6", "space_group": "R3", "property": "magnetic ground state among collinear orders", "method": {"name": "r²SCAN", "program": "dft", "known_error": "On insulators without a U in our tests, it told rightly whether a magnet has a net moment or is an antiferromagnet in 124 of 135, missed measured ordered moments by 0.4 μB on average, and gave an order to 9 of 22 that really have none. Its competing phases and elements may have used any of our builds. Put on one zero, their energies agreed within 0.13 meV per atom in nine of ten, but about one magnetic run in fifty ended in another state."}, "notes": ["The moments are spins alone, and a site's is that within a sphere whose radius is about 0.4 of its atom's shortest bond.", "A label such as O1 counts that element's sites, in the structure's order.", "The values with spin–orbit coupling rest on a further run, with no atom moved and the spins started along c. All the others leave it out.", "The gap of an oxide of Zn, Cd, In or tetravalent Sn in r²SCAN is often half the real one."], "caution": "Some of these results are doubtful; see the notes after them.", "values": {"magnetic_order": "antiferromagnetic", "kind_of_order_is_decided_in_this_method": true, "net_moment_μB_per_formula_unit": 0.0, "site_moments_μB": {"Bi": [0.1, -0.1], "O1": [0.17, -0.17], "O2": [0.06, -0.06]}, "with_spin_orbit": {"sizes_of_spin_moments_μB": {"O": {"from": 0.05, "to": 0.18}}}, "without_it_on_the_same_k_points": {"sizes_of_spin_moments_μB": {"O": {"from": 0.05, "to": 0.18}}}, "list_of_orders": [{"order": "spins opposed in none of the O1–O1 pairs at 3.04 Å and all at 4.94 Å", "energy_meV_per_magnetic_atom": -2.8}, {"order": "the ground state's order (spins opposed in 2/3 of the O1–O1 pairs at 3.04 Å and 2/3 at 4.94 Å)", "energy_meV_per_magnetic_atom": -2.7}, {"order": "spins opposed in 2/3 of the O1–O1 pairs at 3.04 Å and 1/3 at 4.94 Å", "energy_meV_per_magnetic_atom": -2.0}, {"order": "parallel spins", "energy_meV_per_magnetic_atom": 0}]}, "structure": {"cell": {"a": 5.788, "c": 14.761}, "sites": [["Sr", "3a", 0, 0, 0], ["Bi", "3a", 0, 0, 0.4784], ["In", "3a", 0, 0, 0.2648], ["In", "3a", 0, 0, 0.7698], ["O", "9b", 0.014, 0.382, 0.5294], ["O", "9b", 0.0331, 0.605, 0.0382]], "relaxed_in": "r²SCAN", "starting_structure": "a calculated one from the Alexandria database"}, "ground_state": {"method": "r²SCAN", "program": "dft", "energy_above_hull_meV_per_atom": 75}, "notes_on_the_results": {"notes": ["By their coarse meshes of k-points, the list's energies can be several meV off.", "Spins are parallel out to 2.30 Å, and opposed in 2/3 of the O1–O1 pairs at 3.04 Å and in 2/3 at 3.27 Å. The spins form (012) layers 1.0 to 1.8 Å apart, three up and three down.", "This is the lowest state found from seven collinear starts. The list's distances and energies, per magnetic atom, are from rougher runs with fewer k-points, on the structure relaxed from parallel spins. With the full k-points, and relaxed only where that promised a gain, this state lies 2.4 meV per magnetic atom below parallel spins. Relaxing this order promised next to no gain, so its structure is the one to which the parallel start relaxed. The list leaves out the state without moments, which lies at +23. In the list, the state at 0 is a metal. The atoms that count as magnetic here are all of the Bi and half of the O.", "By the formula's charges, its Bi has a partly filled s shell, so in the real crystal those ions may split into two valences, and have no moments. In our tests the lowest forms of BaBiO₃, SrBiO₃ and BiO₂ had two Bi sites and no moments."]}}